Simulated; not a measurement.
{"formula": "LaAu4In2", "space_group": "I4/mmm", "property": "electric field gradients and quadrupole couplings", "method": {"name": "r²SCAN", "program": "dft", "known_error": "These runs use's own PAW data, which differ from the ground state's."}, "notes": ["The gradients are for atoms at rest. Vzz is the tensor's principal value of largest size. A coupling is the size of eQVzz/h, for the isotope's tabulated quadrupole moment Q (Stone, IAEA, INDC(NDS)-0833, 2021).", "Spin–orbit coupling is left out, which can move the gradients at and beside Au and In. In our tests it moved some heavy elements' by next to nothing, and Bi's in Bi₂Se₃ by over half."], "caution": "Some of these results are doubtful; see the notes after them.", "structure": {"cell": {"a": 7.19, "c": 5.731}, "sites": [["La", "2a", 0, 0, 0], ["Au", "8h", 0.3053, 0.3053, 0], ["In", "4d", 0, 0.5, 0.25]], "relaxed_in": "r²SCAN", "starting_structure": "a calculated one from the Alexandria database"}, "values": {"sites": {"La": {"Vzz_1e21_V_per_m2": -0.28, "asymmetry": 0.0, "isotope": "139La", "quadrupole_coupling_size_MHz": 1.41, "highest_NQR_line_MHz": 0.301}, "Au": {"Vzz_1e21_V_per_m2": 2.2, "asymmetry": 0.14, "Vzz_axis": "at right angles to c (towards a neighbouring La)", "isotope": "197Au", "quadrupole_coupling_size_MHz": 29.1, "highest_NQR_line_MHz": 14.6}, "In": {"Vzz_1e21_V_per_m2": 0.72, "asymmetry": 0.0, "isotope": "115In", "quadrupole_coupling_size_MHz": 13.5, "highest_NQR_line_MHz": 2.25}}}, "ground_state": {"method": "r²SCAN", "program": "dft", "energy_above_hull_meV_per_atom": 18, "magnetic_order": "none"}, "notes_on_the_results": {"notes": ["At Au, a coarser mesh of k-points changes the gradient by 12%.", "Among the atoms of Au, Vzz lies along 2 different directions.", "By Löwdin's projections in the DFT code, Au's d orbitals hold 9.65 electrons, and dxy + dx²−y² − (dxz + dyz)/2 − dz² is 0.00, with z along the axis of Vzz. These counts move charge from anions to cations, so they compare only between sites with like neighbours, and to about 0.03 electron. A positive imbalance makes Vzz more positive, but uneven p orbitals, which aren't counted, often outweigh it.", "The gradient at Au is less sure than the known error says. Those of linear gold(I) were 11 to 38% too small, and those of square-planar gold(III) up to 1.9 mm/s off, most of all where the measured one is near zero.", "At La and In, a coarser mesh of k-points may change the gradient by up to a quarter, or by 0.04 × 10²¹ V/m² where it is small."]}, "run_times": {"this_property": ["r²SCAN single point with electric field gradients (7 atoms, 14×14×14 k-mesh): 1.9 min on 4 vCPUs (Intel Xeon).", "r²SCAN single point with electric field gradients on a coarser k-mesh as a check (7 atoms, 11×11×11 k-mesh): 75 s on 4 vCPUs (Intel Xeon).", "r²SCAN single point (7 atoms, 9×9×9 k-mesh): 20 s on 4 vCPUs (AMD EPYC).", "Together these used 14 vCPU-minutes."]}}